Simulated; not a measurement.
{"formula": "CsRbCuF4", "space_group": "Cmcm", "property": "Bader charges", "method": {"name": "r²SCAN+U (U = 3 eV on Cu), with Bader's analysis of the density", "program": "our DFT code", "known_error": "In our tests on over 100 crystals, our DFT code's and VASP's mean charges of an element differed by 0.01 e in the median, and by about 0.3 e at most, in perchlorates, where our DFT code's match a calculation with all the electrons."}, "notes": ["A Bader charge is not an oxidation state: in a salt it's usually smaller, and in an alloy it also counts how the atoms share the space.", "Our own script averages the atoms' charges, and gives any maximum of the density on a bond between two like atoms of a non-metal or metalloid to those atoms.", "The remaining notes are on the crystal's structure and ground state.", "In our tests on five chlorides and bromides, the gap in r²SCAN with a U was up to 1.5 eV too narrow. We have tested no fluoride, whose gap may be several eV too narrow.", "r²SCAN+U can choose the wrong magnetic order, or give one to a crystal that really has none."], "structure": {"cell": {"a": 6.039, "b": 13.789, "c": 6.043}, "sites": [["Cs", "4c", 0, 0.1001, 0.25], ["Rb", "4c", 0, 0.386, 0.25], ["Cu", "4c", 0, 0.7476, 0.25], ["F", "4c", 0, 0.6094, 0.25], ["F", "4c", 0, 0.8846, 0.25], ["F", "8d", 0.25, 0.25, 0]], "relaxed_in": "r²SCAN+U (U = 3 eV on Cu)", "starting_structure": "a calculated one from the Alexandria database"}, "values": {"mean_charges_e": {"Cs": 0.91, "Rb": 0.9, "Cu": 1.42, "F": -0.81}, "mean_basin_volumes_Å3": {"Cs": 32.7, "Rb": 25.8, "Cu": 8.8, "F": 14.4}}, "ground_state": {"method": "r²SCAN+U", "program": "our DFT code", "energy_above_hull_meV_per_atom": 24, "magnetic_order": "antiferromagnetic"}, "run_times": {"this_property": ["Our DFT code, r²SCAN+U single point with Bader charges (14 atoms, 144 k-points, spin-polarised): 28 s on 16 vCPUs (Intel Xeon)."]}}